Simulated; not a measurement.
{"property": "capture of carriers at a defect's level", "host": "zinc-blende GaAs", "formula": "GaAs", "space_group": "F-43m", "defect": "a vacancy of As next to an interstitial H", "symbol": "v_As–H_i", "level": "(-1/-2)", "series": ["Capture at the levels of v_As–H_i in zinc-blende GaAs", "Capture at the (-1/-2) level of v_As in zinc-blende GaAs, alone and with a neighbouring defect", "Capture at the (-1/-2) level of H_i in zinc-blende GaAs, alone and with a neighbouring defect"], "method": "Every value is calculated by DFT, and not measured, in our plane-wave PAW DFT code. Each is under its method's name: the screened hybrid HSE06; DD-r²SCAN, which is r²SCAN with a share of 1/ε∞ = 0.086 of unscreened exact exchange; the middle-range hybrid HISS; or plain r²SCAN, whose gap is too narrow. The cell has 216 sites, on r²SCAN's lattice, with one mean-value k-point and smooth cutoffs centred on 480 eV (HSE06 and HISS) and 510 eV (DD-r²SCAN and r²SCAN). The defect's runs and the band edges take large frozen cores for As. Each charge's start came from a search of many sites, shapes and spins in r²SCAN and HSE06, on an earlier build. HSE06 relaxed those starts. To find two states that a downhill path joins, one charge's structure is then given the other charge and relaxed. Each method relaxed both states at those spins, and followed each along the line through the minima, with closed shells kept unpolarised. Lower electronic states were searched for at both minima's structures, and not at the other points. The points take a looser SCF tolerance than the default, which moved a test's energy by under 0.2 meV. Where the carrier leaves its orbital on the defect, the difference of the two curves is extended as a straight line. Levels have Kumagai and Oba's correction (Phys. Rev. B 89, 195205), and count from that method's own band edges. The ions beyond the cell are added, as a second vibration that a point charge displaces, to the relaxation energies, Huang–Rhys factors, light, barriers and cross-sections. Cross-sections follow Alkauskas, Yan and Van de Walle (Phys. Rev. B 90, 075202), on each method's anharmonic curves. All take HSE06's electron–phonon coupling with the bands within 26 meV of the edge, uncorrected for the cell's charge, and a point charge's Sommerfeld factor at HSE06's harmonic mean mass. That analysis is by our own code. There is no spin–orbit coupling, dispersion term, vibrational entropy or narrowing of the gap by vibrations.", "lab_check": {"result": "This kind missed most of the marks that were set before it was compared with measurements. Only its levels passed. The figures are HSE06's, mostly for Si, Ge and GaN, and no gate oxide or silicon nitride was checked.", "levels": "Passed in HSE06 and DD-r²SCAN, and missed in the other two. 55 of 57 were found, and missed by 0.13 eV on average (10% of the gap), and by up to 0.67. DD-r²SCAN's missed by 0.13, HISS's by 0.18 and r²SCAN's by 0.28. Differences within a host missed by 0.14 eV, which is 90% of their mean size, though those over 0.2 eV had the right sign in 93% of pairs. The only three in oxides (Ga₂O₃ and ZnO) were all about 0.4 eV too shallow (34 to 71% of their depth). HSE06's gaps of GaN and AlN are 8% too narrow, and the other hybrids' 5 to 16% too wide. Oxides' gaps may be further off.", "relaxation_energies": "Missed. 20 were too large by 0.17 eV on average (53% of the measured mean), as an offset and not a factor, and the other hybrids' were larger still. In GaN about 0.07 eV of that comes from how the measured ones are defined. Changes within a host were good to 28%, and those over 0.1 eV had the right sign in 96% of pairs. Ten phonon energies were 37% too low, largely as they leave out the ions beyond the cell.", "light": "Missed. All 16 energies were too low, by 0.45 eV on average (17%; DD-r²SCAN's missed by 12% and HISS's by 11%) and by up to 1.3 in ZnO, though changes over 0.2 eV within a host all had the right sign. Ten widths in GaN were within 11% on average, but their order was unreliable.", "cross_sections": "Missed badly. 30 of 44 got a value. The 16 that release under three times their relaxation energy were off by a median factor of 10, and by up to 10⁵. The other 14 were off by a median factor of about 6,000, and by up to 10¹⁰ or more, nearly all too low, as were all 7 at attractive centres.", "barriers": "Missed. The cross-sections' own had a value for only 11, which missed by 0.02 eV on average, or as much as their size. Of the 16 classical barriers on the curves, 8 were under 0.1 eV, and the rest were 0.12 to 2.3 eV. So a high barrier or a small cross-section here doesn't show that the real capture is slow."}, "known_error": "A random sample, of 69 levels of 25 defects, was repeated in HSE06 in a cell about twice as large, at one k-point. In gaps over 2 eV the levels moved by 0.3% of the gap on average, the relaxation energies by 1.5% of their mean and the barriers by 5% of theirs. In narrower gaps those were 1.3%, 7% and 27%, the last mostly in a few cases. Cross-sections typically moved under twofold, but at worst by over 10⁵ (in Ge). By the later, fuller set of those repeats, about one in nine distances between the minima, and one in seven Huang–Rhys factors, moved by 10% or more. Searching 26 crossings in all coordinates changed their barriers by about 20% of their mean, and lowered 5 by over 0.1 eV. In a small cell, VASP's HSE06 repeated 172 sums of the two relaxation energies to 0.3% of their mean in the wider gaps, and to 0.5% in the narrower. In one more it ended in another electronic state, and was 55% higher. A barrier that rests on an extended curve is rough. Searching 61 defects again, with three times the random moves, found a lower state at 7 of their 183 stable charges (4%).", "definitions": "Q is the mass-weighted distance along the straight line from the higher charge's minimum (x = 0) to the lower's (x = 1). A charge's relaxation energy is its energy at the other's structure above its own minimum. Its phonon energy is from the cell's curvature along Q about that minimum, and its Huang–Rhys factor counts the phonons in its relaxation. A barrier on the curves is the least classical energy at which the two states meet, with the carrier at its band's edge. Tunnelling or a crossing off the line can make a real activation energy far lower, and a repulsive centre's field adds to it. Marcus's is (released − λ)²/4λ, for the mean relaxation energy λ, where the two are within twofold. A capture is inverted if it releases more than the final charge's relaxation energy. Light's energies are vertical ones, between the level and that band's edge. They're given where they lie in the gap and both charges keep the carrier on the defect, and don't show that it glows. A width is at half height, for a Gaussian. It takes one vibration along the line for all those in the cell, and so is narrower than they would give wherever soft and stiff ones both take part. A cross-section is for direct capture by many phonons alone, into one final structure, and is the coefficient over √(3kT/m), with the density-of-states mass. It leaves out capture through excited or hydrogen-like states, other vibrations, Auger capture and light, so a real one can be far larger. The carrier is taken to be in its band, though many oxides trap holes by themselves. A host's atom between the sites, with an empty site beside it, has sometimes just swung aside by about 1 Å, with its bonds whole. A small v is a vacancy.", "notes_with_values_in_HSE06_unless_they_name_another_method": ["Some of these results are doubtful; see the notes after them."], "band_gap_eV": {"HSE06": 1.35, "DD-r²SCAN": 1.35, "HISS": 1.72, "r²SCAN": 0.96}, "level_above_valence_band_eV": {"HSE06": 1.06, "DD-r²SCAN": 1.01, "HISS": 1.23, "r²SCAN": 0.79}, "distance_between_the_minima_u½Å": {"HSE06": 11.85, "DD-r²SCAN": 13.39, "HISS": 13.68, "r²SCAN": 13.03}, "longest_move_of_an_atom_Å": {"HSE06": 1.11, "DD-r²SCAN": 1.29, "HISS": 1.35, "r²SCAN": 1.25}, "part_of_each_relaxation_energy_from_ions_beyond_the_cell_eV": 0.01, "states": [{"charge": -1, "net_spin_μB": 1, "structure_in_HSE06": "One H lies between the sites, with 1 Ga at 1.57 Å. A 4-fold site of As is empty, 1.01 Å from the H. Of the host's other atoms, these have drawn together: Ga–Ga from 4.01 to 2.74 Å.", "relaxation_energy_eV": {"HSE06": 0.44, "DD-r²SCAN": 0.43, "HISS": 0.6, "r²SCAN": 0.33}, "phonon_energy_meV": {"HSE06": 9, "DD-r²SCAN": 10, "HISS": 11, "r²SCAN": 9}, "Huang_Rhys_factor": {"HSE06": 45.0, "DD-r²SCAN": 42.0, "HISS": 53.0, "r²SCAN": 34.0}}, {"charge": -2, "net_spin_μB": 0, "structure_in_HSE06": "One Ga lies between the sites, with 1 H at 1.91 Å, 2 Ga at 2.51 Å and 2 As at 2.68 to 3.23 Å. One H lies between the sites, with 2 Ga at 1.59 to 1.91 Å. A 4-fold site of Ga is empty, 1.63 Å from the Ga and 2.74 Å from the H. A 4-fold site of As is empty, 1.09 Å from the Ga and 1.07 Å from the H. The two empty sites are 2.45 Å apart. Those two atoms are 1.91 Å apart.", "relaxation_energy_eV": {"HSE06": 0.67, "DD-r²SCAN": 0.76, "HISS": 0.84, "r²SCAN": 0.68}, "phonon_energy_meV": {"HSE06": 12, "DD-r²SCAN": 12, "HISS": 13, "r²SCAN": 12}, "Huang_Rhys_factor": {"HSE06": 54.0, "DD-r²SCAN": 61.0, "HISS": 64.0, "r²SCAN": 57.0}}], "electron_capture": {"reaction": "v_As–H_i(-1) + e⁻ → v_As–H_i(-2)", "centre": "repulsive", "energy_released_eV": {"HSE06": 0.3, "DD-r²SCAN": 0.34, "HISS": 0.49, "r²SCAN": 0.17}, "barrier_on_the_curves_eV": {"HSE06": 0.13, "DD-r²SCAN": 0.17, "HISS": 0.17, "r²SCAN": 0.18}, "Marcus's_barrier_eV": {"HSE06": 0.03, "DD-r²SCAN": 0.03, "HISS": 0.02}, "absorbed_light_that_frees_the_carrier_eV": {"HSE06": 0.73, "DD-r²SCAN": 0.77, "HISS": 1.1, "r²SCAN": 0.5}, "direct_multiphonon_cross_section_at_300_K_cm²": {"HSE06": 1.7e-18, "DD-r²SCAN": 5.1e-19, "HISS": 6.9e-19, "r²SCAN": 2.3e-19}, "its_range_among_the_hybrids_in_decades": 0.5, "in_HSE06": {"coupling_eV_per_u½Å": 0.0026, "coupling_taken_at": "v_As–H_i(-2)", "Sommerfeld_factor_at_300_K": 0.24, "coefficient_at_300_K_cm³_per_s": 7.9e-11, "cross_section_cm²": {"150 K": 1.3e-20, "450 K": 7.7e-18}, "its_activation_energy_near_300_K_eV": 0.12}}, "hole_capture": {"reaction": "v_As–H_i(-2) + h⁺ → v_As–H_i(-1)", "centre": "attractive", "energy_released_eV": {"HSE06": 1.06, "DD-r²SCAN": 1.01, "HISS": 1.23, "r²SCAN": 0.79}, "barrier_rests_on_an_extended_curve_in": "HSE06, DD-r²SCAN, HISS and r²SCAN", "barrier_on_the_curves_eV": {"HSE06": 1.5, "DD-r²SCAN": "1.2 to 1.9, by where the extension begins", "HISS": "1.0 to 1.7, by where the extension begins", "r²SCAN": "0.9 to 1.3, by where the extension begins"}, "Marcus's_barrier_eV": {"HSE06": 0.11, "DD-r²SCAN": 0.07, "HISS": 0.09}, "emitted_light_eV": {"HSE06": 0.62, "DD-r²SCAN": 0.58, "HISS": 0.62, "r²SCAN": 0.46}, "its_width_at_0_K_eV": {"HSE06": 0.09, "DD-r²SCAN": 0.08, "HISS": 0.09, "r²SCAN": 0.07}, "doubts_on_the_cross_section": "An attractive centre often captures much faster through its hydrogen-like states.", "direct_multiphonon_cross_section_at_300_K_cm²": {"HSE06": "under 1e-24"}, "in_HSE06": {"coupling_eV_per_u½Å": 0.0075, "coupling_taken_at": "v_As–H_i(-1)", "Sommerfeld_factor_at_300_K": 8.7}}, "agreement_between_methods": {"the_level_lies": {"in the gap's upper half": "HSE06, DD-r²SCAN, HISS and r²SCAN"}, "the_electron's_capture_is": {"not inverted": "HSE06, DD-r²SCAN, HISS and r²SCAN"}, "the_hole's_capture_is": {"inverted": "HSE06, DD-r²SCAN, HISS and r²SCAN"}, "range_of_λ_among_the_hybrids_as_percent_of_its_mean": 27}, "atoms_in_HSE06": {"orbital_that_takes_the_carrier": "By Löwdin's projections at x = 0.5 and one k-point, which can make like atoms differ, it has 26% on Ga4 (mostly p), 11% on Ga2 (mostly p) and 9% on Ga3 (mostly p), and 8% on the half of the atoms that is furthest from the defect.", "bonds_and_near_distances_that_change_most_Å_from_-1_to_-2": ["Ga2–Ga4 3.548 → 2.509", "Ga2–As3 2.522 → 3.235", "Ga2–As1 2.685 → 3.235", "Ga3–Ga4 3.550 → 3.959", "Ga1–Ga2 3.875 → 3.505", "Ga1–Ga3 3.876 → 4.140", "Ga3–Ga2 2.743 → 2.508", "As4–Ga2 2.491 → 2.680", "Ga3–As2 2.686 → 2.560"], "columns": "atom | place at x = 0, in Å from the defect's middle | move to x = 1, in Å | moments at x = 0 and 1, in μB | Bader charges likewise", "nearest_atoms": ["H1 | 0.39 -0.23 0.23 | -0.32 -0.02 0.39 | 0.02 0.00 | -0.41 -0.44", "Ga1 | 1.13 -1.21 1.21 | -0.06 -0.03 0.16 | 0.03 0.00 | 0.87 0.88", "Ga2 | -1.83 1.24 0.70 | 0.67 -0.24 -0.85 | 0.04 0.00 | 0.60 0.49", "Ga3 | -1.84 -0.70 -1.24 | -0.13 -0.30 -0.20 | 0.04 0.00 | 0.60 0.56", "Ga4 | 0.89 1.55 -1.55 | -0.06 0.25 0.11 | 0.35 0.00 | 0.58 0.56", "As1 | -0.46 2.83 2.37 | -0.01 0.04 0.02 | 0.00 0.00 | -0.78 -0.71", "As2 | -0.46 -2.37 -2.83 | -0.02 -0.10 -0.09 | 0.00 0.00 | -0.78 -0.81", "As3 | -3.21 0.21 2.55 | 0.17 0.10 -0.15 | 0.03 0.00 | -0.81 -0.71", "As4 | -3.24 3.05 -0.27 | 0.18 -0.16 0.01 | 0.00 0.00 | -0.82 -0.78"]}, "curves_in_HSE06": {"columns": "x | Q in u½Å | the cell's energy in eV above its own minimum, of v_As–H_i(-1) | of v_As–H_i(-2). Brackets mark a point that the curve leaves out, as one charge's electrons are changing their state there or before it, and a dash one that wasn't obtained.", "points": ["-0.99 | -11.75 | 2.589 | 3.240", "-0.75 | -8.91 | 1.412 | 2.055", "-0.53 | -6.32 | 0.653 | 1.298", "-0.27 | -3.20 | 0.143 | 0.805", "0.00 | 0.00 | 0.000 | 0.650", "0.10 | 1.18 | 0.013 | 0.616", "0.20 | 2.37 | 0.046 | 0.567", "0.30 | 3.55 | 0.087 | 0.502", "0.40 | 4.74 | 0.130 | 0.424", "0.50 | 5.92 | 0.171 | 0.337", "0.60 | 7.11 | 0.211 | 0.246", "0.70 | 8.29 | 0.252 | 0.156", "0.80 | 9.48 | 0.296 | 0.078", "0.90 | 10.66 | 0.351 | 0.022", "1.00 | 11.85 | 0.424 | 0.000", "1.26 | 14.93 | (0.804) | 0.212", "1.42 | 16.86 | (1.287) | 0.638", "1.60 | 18.93 | (2.102) | 1.415", "1.78 | 21.11 | (3.284) | 2.575"]}, "host_crystal": {"primitive_cell_Å": ["2.8340 -2.8341 0.0000", "-2.8340 0.0000 -2.8340", "2.8340 2.8341 0.0000"], "supercell_matrix": [[3, 6, 3], [3, 0, 3], [3, 0, -3]], "nearest_image_Å": 17, "means_over_directions_in_r²SCAN": {"optical_permittivity": 11.67, "static_permittivity": 13.6, "mean_longitudinal_optical_phonon_meV": 36}, "masses_of_one_band_and_valley_in_HSE06": {"electron": {"density_of_states": 0.061, "harmonic_mean": 0.061}, "hole": {"density_of_states": 0.58, "harmonic_mean": 0.13}}}, "notes_on_the_results": {"notes_with_values_in_HSE06_unless_they_name_another_method": ["v_As–H_i(-1) is never the lowest charge (a negative U), by at least 0.07 eV: 0 and -2 are equal at 1.13 eV from the valence band's edge.", "The search for starts, in HSE06 or r²SCAN, met a state well under its own lowest v_As–H_i(-2), at this charge or another, in which the host had rearranged further or another defect had formed. That state wasn't taken as a start.", "In HSE06, DD-r²SCAN, HISS and r²SCAN an atom moves by over 0.6 Å, so one straight vibration describes the change only roughly.", "In this host bonds that should be equal can come out slightly unequal. "]}, "run_times": ["HSE06 relaxation and search for lower electronic states in our DFT code, 3 runs (216 atoms): 43 to 90 s each on one H100.", "HSE06 in our DFT code: both charges' relaxations, the points of both curves, and the searches for lower electronic states (216 atoms): 581 s on one H100.", "HSE06 relaxation of the perfect supercell, and band edges in the primitive cell, in our DFT code (216 atoms): 14 s on one H200.", "HSE06 electron–phonon couplings with the band edges in our DFT code (216 atoms): 528 s on one H100.", "DD-r²SCAN in our DFT code: both charges' relaxations, the points of both curves, and the searches for lower electronic states (216 atoms): 703 s on one H100.", "DD-r²SCAN relaxation of the perfect supercell, and band edges in the primitive cell, in our DFT code (216 atoms): 17 s on one H100.", "HISS in our DFT code: both charges' relaxations, the points of both curves, and the searches for lower electronic states (216 atoms): 704 s on one H100.", "HISS relaxation of the perfect supercell, and band edges in the primitive cell, in our DFT code (216 atoms): 37 s on one H100.", "r²SCAN in our DFT code: both charges' relaxations, the points of both curves, and the searches for lower electronic states (216 atoms): 5,436 s on 32 vCPUs (AMD EPYC 9755).", "r²SCAN relaxation of the perfect supercell, and band edges in the primitive cell, in our DFT code (216 atoms): 69 s on 32 vCPUs (AMD EPYC 9755)."]}